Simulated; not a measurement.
{"formula": "Hf6Zr3N", "space_group": "Cmc2_1", "property": "electric field gradients and quadrupole couplings", "method": {"name": "r²SCAN", "program": "dft", "known_error": "In our tests on 74 crystals, 83 quadrupole couplings of various elements lay typically 10% from the measured ones, and within 25% four times in five, though small ones can be far off."}, "notes": ["The gradients are for atoms at rest. Vzz is the tensor's principal value of largest size. A coupling is the size of eQVzz/h, for the isotope's tabulated quadrupole moment Q (Stone, IAEA, INDC(NDS)-0833, 2021). A site's number counts its element's sites in the structure's order.", "Spin–orbit coupling is left out, which can move the gradients at and beside Hf. In our tests it moved some heavy elements' by next to nothing, and Bi's in Bi₂Se₃ by over half."], "structure": {"cell": {"a": 9.725, "b": 16.725, "c": 5.119}, "sites": [["Hf", "4a", 0, 0.0578, 0], ["Hf", "4a", 0, 0.276, 0.4943], ["Hf", "8b", 0.1643, 0.2213, 0.9992], ["Hf", "8b", 0.1654, 0.4442, 0.4911], ["Zr", "4a", 0, 0.3909, 0.9898], ["Zr", "8b", 0.1644, 0.1105, 0.4958], ["N", "4a", 0, 0.1676, 0.2441]], "relaxed_in": "r²SCAN", "starting_structure": "a calculated one from the Alexandria database"}, "values": {"sites": {"Hf1": {"Vzz_1e21_V_per_m2": -19.3, "asymmetry": 0.41, "isotope": "177Hf", "quadrupole_coupling_size_MHz": 1574, "highest_NQR_line_MHz": 332}, "Hf2": {"Vzz_1e21_V_per_m2": -19.2, "asymmetry": 0.33, "isotope": "177Hf", "quadrupole_coupling_size_MHz": 1565, "highest_NQR_line_MHz": 332}, "Hf3": {"Vzz_1e21_V_per_m2": -19.9, "asymmetry": 0.3, "isotope": "177Hf", "quadrupole_coupling_size_MHz": 1620, "highest_NQR_line_MHz": 344}, "Hf4": {"Vzz_1e21_V_per_m2": 9.46, "asymmetry": 0.27, "isotope": "177Hf", "quadrupole_coupling_size_MHz": 771, "highest_NQR_line_MHz": 164}, "Zr1": {"Vzz_1e21_V_per_m2": 3.95, "asymmetry": 0.24, "isotope": "91Zr", "quadrupole_coupling_size_MHz": 16.8, "highest_NQR_line_MHz": 4.99}, "Zr2": {"Vzz_1e21_V_per_m2": -7.76, "asymmetry": 0.41, "isotope": "91Zr", "quadrupole_coupling_size_MHz": 33.0, "highest_NQR_line_MHz": 9.61}, "N": {"Vzz_1e21_V_per_m2": -0.43, "asymmetry": 0.36, "Vzz_axis": "at 40° to its shortest bond (to Hf)", "isotope": "14N", "quadrupole_coupling_size_MHz": 0.21, "highest_NQR_line_MHz": 0.177}}}, "ground_state": {"method": "r²SCAN", "program": "dft", "energy_above_hull_meV_per_atom": 21, "magnetic_order": "none"}, "notes_on_the_results": {"notes": ["By Löwdin's projections, N's p orbital along the axis of Vzz holds 1.42 electrons, and the two across it 1.39 each on average. These counts move charge from anions to cations, so they compare only between sites with like neighbours, and to about 0.03 electron. In our tests an imbalance of under 0.2 electron followed the gradient poorly.", "At Hf1, Hf2, Hf3, Hf4, Zr1 and Zr2, a coarser mesh of k-points may change the gradient by up to a quarter, or by 0.04 × 10²¹ V/m² where it is small."]}, "run_times": {"this_property": ["r²SCAN single point with electric field gradients, 2 runs (20 atoms): 49 s (224 k-points) and 80 s (480 k-points) on 16 vCPUs (AMD EPYC).", "r²SCAN single point (20 atoms, 224 k-points): 70 s on 16 vCPUs (AMD EPYC).", "Together these used 53 vCPU-minutes."]}}